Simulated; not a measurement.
{"formula": "CaLa2Al9", "space_group": "R-3m", "property": "optical response and colour of a metal", "method": {"name": "r²SCAN", "program": "dft", "known_error": "In our tests on 21 metals, its reflectance near 633 nm missed the measured one by 4 percentage points in the median, but by 19 to 28 in copper, TiN and AuAl₂, and in an earlier test by 38 in VN."}, "notes": ["The spectrum is that of independent particles, without local fields or spin–orbit coupling. The free electrons' damping isn't calculated, but taken as 0.1 eV. The transitions between bands are smeared by 0.1 eV, and their lifetimes, which would smooth peaks and dips, are left out.", "A reflectance is a flat surface's at normal incidence, and the colour is that of its mirror reflection in daylight. They and ε are means over polarisations. The film is free-standing and has that mean ε, and the sunlight is AM1.5G. The sphere is far smaller than the wavelength, and a value for a range is a mean over photon energy. The dip is the lowest clear local minimum from 390 to 750 nm, and its place is only rough.", "r²SCAN misplaces the f levels of La, so the transitions from or to them are unreliable.", "The lowest plasmon is taken as the first energy at which ε₁ rises through zero with an ε₂ under 2, or under 5 if that zero is sharp. The strongest peak of energy loss can lie far higher. Over 8 eV ε₁ often grazes zero, so the plasmon can be many eV wide, and another zero could have counted. Its energy hasn't been tested against measurement."], "values": {"unscreened_plasma_energy_of_free_electrons_eV": 3.34, "least_unscreened_plasma_energy_over_polarisations_eV": 3.26, "polarisation_of_plasmon_and_onset": "none, as they are those of the mean ε", "lowest_plasmon_eV": 13.45, "interband_onset_eV": null, "reflectance_percent": {"450 nm": 65, "550 nm": 66, "633 nm": 68, "650 nm": 68}, "permittivity_at_633_nm": {"ε1": -12, "ε2": 29}, "dip_in_reflectance": {"wavelength_nm": 480, "reflectance_percent": 64}, "interband_ε2": {"0.5 eV": 121, "0.75 eV": 71, "1 eV": 57, "1.25 eV": 49, "1.5 eV": 46, "2 eV": 29, "3 eV": 16, "5 eV": 4.7}, "plasmonic_quality_−ε1/ε2_at_633_nm": 0.39, "colour_CIELAB": {"L*": 85, "a*": 1, "b*": 1, "C*": 2}, "sunlight_absorbed_by_an_opaque_piece_percent": 31, "daylight_through_a_10_nm_film_percent": 16, "width_of_hyperbolic_range_eV": 0.0, "absorption_of_a_small_sphere_in_water_um2_per_um3": {"400 to 700 nm": 11, "700 to 1350 nm": 3.1}, "mean_interband_ε2_from_800_to_2500_nm": 63}, "structure": {"cell": {"a": 5.736, "c": 26.558}, "sites": [["Ca", "3a", 0, 0, 0], ["La", "6c", 0, 0, 0.1424], ["Al", "3b", 0, 0, 0.5], ["Al", "6c", 0, 0, 0.3356], ["Al", "18h", 0.163, 0.837, 0.2518]], "relaxed_in": "r²SCAN", "starting_structure": "a calculated one from the Alexandria database"}, "ground_state": {"method": "r²SCAN", "program": "dft", "energy_above_hull_meV_per_atom": 66, "magnetic_order": "none"}, "notes_on_the_results": {"notes": ["The free electrons' plasma energy is 3.34 eV (3.4 across c and 3.3 along c). With the transitions between bands, the lowest plasmon lies at 13.45 eV, where the mean ε₁ rises through zero and ε₂, with the free electrons' part, is 0.13.", "The mean ε₂ of the transitions between bands is already over 1 at 0.3 eV, the lowest energy that is looked at, so no onset is given. A clear window, in which it stays under 1 just above the plasmon, is looked for only where the plasmon lies under 5 eV.", "At 633 nm, depending on the polarisation, it reflects 68% across c and 66% along c, a contrast of 2 points.", "The absorption of a small sphere of it in water has no strong, clear peak between 0.5 and 5 eV, but rises to 83 μm² per μm³ by 5 eV. The sphere's plasmon needs ε₁ near −3.5 and a small ε₂.", "From 0.66 eV to 0.82 eV, ε₁ is negative for one polarisation and positive for another. But to count as hyperbolic it has to be larger in size than ε₂ in both, and no such range is 0.05 eV wide. Within that stretch it comes nearest at 0.72 eV, where ε is −25 + 71i across c and 4.0 + 82i along c."]}, "run_times": {"this_property": ["r²SCAN single point with independent-particle optics (12 atoms, 256 k-points, 133 bands, k·p interpolation between the k-points): 63 s on 4 vCPUs (AMD EPYC)."]}}